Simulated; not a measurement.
{"formula": "Ag2O", "space_group": "Pn-3m", "property": "point defect", "of": {"defect": "Ag vacancy"}, "method": {"name": "r²SCAN supercell at one k-point, searched from several starting structures in PBEsol, corrected for its size, and set against HSE06's band edges", "program": "VASP 6.6.1, with our DFT code for the band edges and the permittivity, and pydefect 0.10.1 for the correction", "known_error": "This sort of defect wasn't checked systematically, but donors' levels deeper than 0.1 eV were 0.4 eV from measured ones on average, and anion vacancies' 0.6 eV; formation energies were 0.5 eV off for Schottky and Frenkel pairs, nearly all in halides, and a like calculation of neutral oxygen vacancies was 0.8 eV off."}, "notes": ["The remaining notes are on the crystal's structure and ground state.", "r²SCAN puts Cu's and Ag's filled d levels too high, so such a compound's gap is typically 0.8 to 1.5 eV too narrow, and can close."], "caution": "Some of these results are doubtful; see the notes after them.", "values": {"host_band_gap_eV": 1.14, "stable_charges": [0, -1], "further_charges_may_be_stable": true, "transition_levels": [{"charges": "0/-1", "above_valence_band_eV": null, "below_conduction_band_eV": null}], "formation_energy_with_fermi_level_at_valence_band_top_eV": {"0": null, "-1": 1.62}, "formation_energy_with_fermi_level_in_mid_gap_eV": 1.05, "growth_for_these_energies": {"chemical_potentials_from_elements_at_0_K_eV": {"Ag": -0.07}, "in_equilibrium_with": ["solid Ag₃O from the Materials Project"]}}, "structure": {"origin_choice": 2, "cell": {"a": 4.757}, "sites": [["Ag", "4b", 0, 0, 0], ["O", "2a", 0.25, 0.25, 0.25]], "relaxed_in": "r²SCAN", "starting_structure": "a measured one from the Crystallography Open Database"}, "ground_state": {"method": "r²SCAN", "program": "our DFT code", "energy_above_hull_meV_per_atom": 0, "magnetic_order": "none"}, "notes_on_the_results": {"notes": ["Charges from +1 to −1 were calculated, in a supercell of 48 atoms whose images lie 9.5 Å apart. There, at one mean-value k-point, away from Γ, VASP relaxed seven defect structures with PBEsol, and then, with r²SCAN, the best at each charge that the defect held. A relaxation stops, often at its first step in the second functional, once it is predicted to gain under 4 meV more in the first or 8 meV in the second, and that gain is counted. One that runs out of steps may have up to 50 meV left. The size correction (after Kumagai and Oba) uses a static permittivity of 6.9, from our DFT code's perturbation theory with r²SCAN. That functional gives this crystal a direct gap of only 0.24 eV, so the permittivity is a rough one, from a coarse k-mesh that avoids the points of high symmetry.", "Aligned by the mean electrostatic potential, HSE06's valence-band top lies 0.60 eV below r²SCAN's, and its conduction-band bottom 0.30 eV above r²SCAN's, whose gap is 0.24 eV with the supercell's settings. Unless it is said below, a deep level stays put while those edges move, so its depth changes by that edge's shift.", "The level (0/−1) isn't settled: at a charge of 0, no state was found that holds its hole, but with a calculated band mass of 1.1 free-electron masses that would be bound too tightly for a hydrogen-like model. It isn't known whether the defect can turn positive.", "At a charge of −1, its 2 nearest O (at first 2.06 Å away) move about 0.25 Å inwards.", "By these energies the crystal can't form from O₂ at 1000 K and 1 bar (−1.10 eV for O), so the growth that needs the least of that gas is taken, whether or not it is the best.", "These further numbers aren't settled. With a calculated band mass of 1.1 free-electron masses, a hydrogen-like model would bind the hole at a charge of 0 by roughly 0.31 eV, though it doesn't hold for so tight an orbit.", "These numbers aren't settled, and are only for information. With the Fermi level at the valence-band top, the formation energy came out at 1.37 eV or less at a charge of 0. A bound isn't a run's energy, but that of the next charge with a weakly bound carrier added."]}, "run_times": {"this_property": ["Our DFT code, r²SCAN single point (6 atoms, 5×5×5 k-mesh): 7 s on 4 vCPUs (Intel Xeon).", "Our DFT code, HSE06 single point (6 atoms, 128 k-points): 10 s on 16 vCPUs (AMD EPYC).", "Our DFT code, r²SCAN single point with band energies (6 atoms, 256 k-points, bands at 4 k-points): 9 s on 4 vCPUs (Intel Xeon).", "Our DFT code, r²SCAN DFPT permittivity and Born charges with their ground state (6 atoms, 5×5×5 k-mesh): 2.3 min on 4 vCPUs (Intel Xeon).", "Our DFT code, r²SCAN DFPT Γ-point phonons with their ground state (6 atoms, 5×5×5 k-mesh): 10 min on 4 vCPUs (Intel Xeon).", "pydefect, finite-size charge corrections, 6 runs: 2 to 3 s each on 4 vCPUs, summing to 14 s.", "Its runs, timed or not, include those on the perfect crystal, and any on an element, but not those behind its hull of competing phases."]}}